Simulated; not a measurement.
{"formula": "CdGeAsP", "space_group": "Cc", "property": "orbital make-up of the electronic states", "method": {"name": "r²SCAN, with Löwdin's projections of the states", "program": "our DFT code", "known_error": "In our tests on 61 crystals, our DFT code and VASP agreed within 0.05 eV on a centre and 1 point on a share nine times in ten, but another choice of orbitals often changes a share by 10 to 60% of itself, and typically moves a centre by 0.1 eV, or by 0.3 for an early metal's d and 0.7 for a metal's p."}, "notes": ["Our DFT code projects the states on free atoms' orbitals, made orthogonal by Löwdin's method, and our own script averages over energy, so counts and shares are approximate.", "A shell's centre is the mean energy of the middle 80% of its filled states, over all its element's atoms, and its marks are the means around their 10% and 90% points. Its count includes its share of the bonds, so a formally empty shell has one too.", "In our tests against measurement (in arXiv:1505.05245 and arXiv:2007.11150), r²SCAN put the d states of Zn and Cd 1.6 to 3.2 eV too high.", "Energies are from the valence-band top, and states are counted down to −17 eV. A shell may have gaps between its marks, so its centre is a mean and needn't be a level. Weight in a distant band can pull a mark far out, and the centre too.", "The shares of the highest filled and the lowest empty state are means over any states that are degenerate with them. Those within 0.3 eV can differ, since a flatter band nearby can outweigh that state."], "caution": "Some of these results are doubtful; see the notes after them.", "structure": {"cell": {"a": 8.302, "b": 8.304, "c": 6.871, "beta": 126.49}, "sites": [["Cd", "4a", 0, 0.1343, 0], ["Ge", "4a", 0.0128, 0.3795, 0.5005], ["As", "4a", 0.1481, 0.1378, 0.7493], ["P", "4a", 0.1182, 0.3931, 0.2513]], "relaxed_in": "r²SCAN", "starting_structure": "a calculated one from the Open Quantum Materials Database"}, "values": {"filled_shells": {"Cd 4d": {"electrons_per_atom": 10.0, "centre_eV": -8.57, "lower_mark_eV": -9.0, "upper_mark_eV": -8.1}, "Ge 4s": {"electrons_per_atom": 1.3, "centre_eV": -9.79, "lower_mark_eV": -13.0, "upper_mark_eV": -5.7}, "Ge 4p": {"electrons_per_atom": 2.4, "centre_eV": null, "lower_mark_eV": null, "upper_mark_eV": -2.0}, "As 4s": {"electrons_per_atom": 1.7, "centre_eV": -10.8, "lower_mark_eV": -12.8, "upper_mark_eV": -5.1}, "As 4p": {"electrons_per_atom": 3.9, "centre_eV": -2.67, "lower_mark_eV": -6.7, "upper_mark_eV": -0.7}, "P 3p": {"electrons_per_atom": 4.0, "centre_eV": -3.02, "lower_mark_eV": -7.1, "upper_mark_eV": -0.9}}, "shares_within_0.3_eV_of_the_valence_band_top_percent": {"As 4p": 47, "P 3p": 41, "Ge 4p": 3, "Cd 4d": 3, "the rest": 5}, "shares_within_0.3_eV_of_the_conduction_band_bottom_percent": {"Ge 4s": 23, "As 4s": 14, "As 4p": 13, "P 3p": 9, "Ge 4p": 1, "the rest": 40}, "shares_of_the_highest_filled_state_percent": {"As 4p": 47, "P 3p": 43, "Cd 4d": 3, "Ge 4p": 2, "the rest": 4}, "shares_of_the_lowest_empty_state_percent": {"Ge 4s": 25, "As 4s": 16, "As 4p": 9, "P 3p": 4, "the rest": 47}}, "ground_state": {"method": "r²SCAN", "program": "our DFT code", "energy_above_hull_meV_per_atom": 3, "magnetic_order": "none"}, "notes_on_the_results": {"notes": ["Part of Ge 4p lies far down, among the s bands, which pull its lower mark down to −11.3 eV, and can pull its centre too, which comes out at −5.13 eV, so neither is given as a value.", "At the conduction-band bottom the band is so light that few k-points lie near it, so the shares within 0.3 eV of it may be off by 10 points.", "The rest of the states lies in shells that aren't named, such as most elements' outer s, or in no orbital, as between the atoms. At the conduction-band bottom it is so large that the named shells are a poor description. Most metals' empty p shells aren't projected on, so their neighbours' counts and shares take in part of that weight.", "The remaining notes are on the crystal's structure and ground state.", "At its size, the gap in r²SCAN is typically 20 to 40% too narrow, by our tests, and can be under half the real one."]}, "run_times": {"this_property": ["Our DFT code, r²SCAN single point with density of states (8 atoms, 6×6×6 k-mesh, 1,210-point k-mesh for the density of states): 36 s on 16 vCPUs (AMD EPYC)."]}}